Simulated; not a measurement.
{"series": "on Si(100)-(2×1), with one OH and one H on each dimer, and every OH on the same side of the row: Zr(NMe₂)₄ loses one NMe₂ after another, the first as it arrives from the gas", "what_changes": "the number of ligands already lost", "about": "These values are gathered from the members' own records, and the series may have further members that aren't given here. A pair of members is compared in the methods that have both. The methods disagree on it if two put it in opposite orders, each by more than any stated margin, and it's otherwise too close to tell if one is within that margin. Signs are counted likewise. A percentage is null where the mean size is within the margin. Agreement between methods doesn't show that they're right.", "quantities": [{"quantity": "the reaction energy, in eV", "methods_and_checks": [{"for": ["0"], "about": "Plane-wave PAW DFT on slabs in VASP 6.6.1, with no zero-point terms. A learned potential proposed the structures, r²SCAN+rVV10 converged them, and any other method is a single point on those. This sort of step missed our check against measurements. Against 4 measured apparent activation energies, of silanes with silica's OH and of water with Al–CH₃, with zero-point terms added, r²SCAN+rVV10 was off by 0.27 eV on average (31% of their mean size), and too low in 2. On the same structures the error was 0.26 eV (30%) in HSE06-D3(BJ), 0.28 eV (33%) in rev-vdW-DF2, 0.48 eV (56%) in RPBE. Of 5 differences over 0.3 eV between those cases, r²SCAN+rVV10 had the right sign in 3, and was off by 0.45 eV (55%) on average. One reference was measured in supercritical CO₂, and one is our slope through two measured rates. No barrier of a metal precursor, or on a nitride, was checked. As a rough test of energies, one molecule's ligand exchanges in r²SCAN+rVV10 released this share of a whole cycle's measured heat, which includes the film's condensation: 72% for Al₂O₃. These checks, and any counts of repeated searches, are from calculations in our DFT code, another code. On our DFT code's structures for 81 cases, VASP's barriers and energies differed from that code's by a mean 0.016 eV in r²SCAN+rVV10 (1.4% of their mean size), by 0.009 eV or less in HSE06-D3(BJ) and RPBE (under 1%), and by 0.031 eV in rev-vdW-DF2 (3%). In the 38 quickest of 64 cases that were repeated whole, r²SCAN+rVV10's values differed by a median 0.013 eV (1%). But three of those searches ended with another path or site, and had values up to fourfold, or 1.5 eV, apart. RPBE has no dispersion term, so can put a state that dispersion binds, as it does a large adsorbed molecule, far too high. The methods' agreement is therefore also counted without it. A value “on a cluster” is a hybrid's on the slab, corrected to the named method on a cluster that is cut from it, and so isn't independent of that hybrid's."}, {"for": ["1"], "about": "Plane-wave PAW DFT on slabs in VASP 6.6.1, with no zero-point terms. A learned potential proposed the structures, r²SCAN+rVV10 converged them, and any other method is a single point on those. This sort of step missed our check against measurements. Against 4 measured apparent activation energies, of silanes with silica's OH and of water with Al–CH₃, with zero-point terms added, r²SCAN+rVV10 was off by 0.27 eV on average (31% of their mean size), and too low in 2. On the same structures the error was 0.26 eV (30%) in HSE06-D3(BJ), 0.28 eV (33%) in rev-vdW-DF2, 0.48 eV (56%) in RPBE. Of 5 differences over 0.3 eV between those cases, r²SCAN+rVV10 had the right sign in 3, and was off by 0.45 eV (55%) on average. One reference was measured in supercritical CO₂, and one is our slope through two measured rates. No barrier of a metal precursor, or on a nitride, was checked. As a rough test of energies, one molecule's ligand exchanges in r²SCAN+rVV10 released this share of a whole cycle's measured heat, which includes the film's condensation: 72% for Al₂O₃. These checks, and any counts of repeated searches, are from calculations in our DFT code, another code. On our DFT code's structures for 81 cases, VASP's barriers and energies differed from that code's by a mean 0.016 eV in r²SCAN+rVV10 (1.4% of their mean size), by 0.009 eV or less in HSE06-D3(BJ) and RPBE (under 1%), and by 0.031 eV in rev-vdW-DF2 (3%). In the 38 quickest of 64 cases that were repeated whole, r²SCAN+rVV10's values differed by a median 0.013 eV (1%). But three of those searches ended with another path or site, and had values up to fourfold, or 1.5 eV, apart. RPBE has no dispersion term, so can put a state that dispersion binds, as it does a large adsorbed molecule, far too high. The methods' agreement is therefore also counted without it."}], "members": [{"member": "0", "note": "Its own record lists a doubt.", "r²SCAN+rVV10": -1.62, "HSE06-D3(BJ)": -1.75, "rev-vdW-DF2": -1.56, "RPBE": -0.83, "ωB97M-V on a cluster": -1.75}, {"member": "1", "note": "Its own record lists a doubt. Its step draws two distant sites together, and its energies may be far lower at a closer pair.", "r²SCAN+rVV10": -0.12, "HSE06-D3(BJ)": -0.11, "rev-vdW-DF2": -0.11, "RPBE": -0.71}], "agreement": {"margin": 0.03, "all methods but RPBE and ωB97M-V on a cluster": {"on_each_member's_sign": {"agree": 2, "disagree": 0}, "on_each_pair's_order": {"agree": 1, "disagree": 0}}, "all methods": {"on_each_member's_sign": {"agree": 2, "disagree": 0}, "on_each_pair's_order": {"agree": 1, "disagree": 0}}, "HSE06-D3(BJ) against r²SCAN+rVV10": {"on_each_member's_sign": {"agree": 2, "disagree": 0}, "on_each_pair's_order": {"agree": 1, "disagree": 0}, "mean_difference": -0.06, "mean_absolute_difference_as_percent_of_the_mean_size": 8.0, "mean_absolute_difference_in_changes_between_members_as_percent_of_their_mean_size": 9.3}, "rev-vdW-DF2 against r²SCAN+rVV10": {"on_each_member's_sign": {"agree": 2, "disagree": 0}, "on_each_pair's_order": {"agree": 1, "disagree": 0}, "mean_difference": 0.035, "mean_absolute_difference_as_percent_of_the_mean_size": 4.0, "mean_absolute_difference_in_changes_between_members_as_percent_of_their_mean_size": 3.3}, "RPBE against r²SCAN+rVV10": {"on_each_member's_sign": {"agree": 2, "disagree": 0}, "on_each_pair's_order": {"agree": 1, "disagree": 0}, "mean_difference": 0.1, "mean_absolute_difference_as_percent_of_the_mean_size": 79.3, "mean_absolute_difference_in_changes_between_members_as_percent_of_their_mean_size": 92.0}}}]}